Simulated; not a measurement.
{"formula": "Na2AcPuO6", "space_group": "P2_1/c", "property": "band gap", "method": {"name": "HSE06, without phonons or spin–orbit coupling", "program": "dft", "known_error": "We have no test on such magnets, and in our tests on four magnetic dioxides of actinides HSE06 missed the measured gap by 0.3 eV on average."}, "notes": ["Whether the gap is direct is judged in the zone of the magnetic cell, which is twice as large as the crystal's primitive cell and folds its bands.", "Spin–orbit coupling, which is left out, splits a partly filled f shell, and may change this gap markedly.", "The remaining notes are on the crystal's structure and ground state.", "A partly filled 5f shell has several states in r²SCAN, and a calculation can end in one that is up to 0.1 eV per atom above the lowest, with another gap and another ranking of the magnetic orders.", "r²SCAN puts the filled 5f levels of plutonium too high and the empty ones too low, so the real gap may be much wider than r²SCAN's, as it was by 1.5 to 2 eV in our tests of three dioxides.", "r²SCAN can choose the wrong magnetic order, or give one to a crystal that really has none."], "caution": "The crystal's structure or ground state is in some doubt; see the notes after the results.", "structure": {"cell": {"a": 5.8, "b": 6.097, "c": 10.201, "beta": 124.34}, "sites": [["Na", "4e", 0.2315, 0.0389, 0.7329], ["Ac", "2a", 0, 0, 0], ["Pu", "2d", 0.5, 0, 0.5], ["O", "4e", 0.1658, 0.1578, 0.4583], ["O", "4e", 0.2672, 0.7253, 0.4177], ["O", "4e", 0.3944, 0.0793, 0.2805]], "relaxed_in": "r²SCAN", "starting_structure": "a calculated one from the Alexandria database"}, "values": {"band_gap_eV": 3.31, "gap_type": "direct", "least_direct_gap_eV": 3.31, "band_gap_with_spin_orbit_eV": null}, "ground_state": {"method": "r²SCAN", "program": "dft", "energy_above_hull_meV_per_atom": 28, "band_gap_eV": 2.13, "band_gap_with_spin_orbit_eV": 1.5, "magnetic_order": "antiferromagnetic"}, "notes_on_the_results": {"notes": ["HSE06 with spin–orbit coupling isn't set up here for magnets. The change that the coupling makes in r²SCAN would leave a gap of 2.68 eV, but what it does to this partly filled shell there needn't hold in HSE06.", "The remaining notes are on the crystal's structure and ground state.", "The ground state's moments on plutonium are the spins alone, without the orbital moments that spin–orbit coupling brings. The real moments on plutonium, and their order, may be quite different, or they may vanish.", "The ground state's band edges weren't searched for again with spin–orbit coupling, so its gap with that may be too wide."]}, "run_times": {"this_property": ["HSE06 single point with band energies, 2 runs (40 atoms, 9 k-points, bands at 1 k-point, spin-polarised): 7.7 to 11 min each on 32 vCPUs (Intel Xeon).", "PBEsol+U single point, 2 runs (40 atoms, 9 k-points, spin-polarised): 42 to 62 s each on 4 vCPUs (Intel Xeon).", "PBEsol+U search for the lowest filling of the orbitals (40 atoms, 9 k-points, spin-polarised, light settings): 2.4 min on 4 vCPUs (Intel Xeon).", "Together these used 10 vCPU-hours."]}}